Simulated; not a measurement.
{"formula": "ZnNi2O4", "space_group": "P1", "property": "magnetic ground state among collinear orders", "method": {"name": "r²SCAN+U (U = 2.4 eV on Ni)", "program": "dft", "known_error": "On oxides and halides with a U in our tests, it told rightly whether a magnet has a net moment or is an antiferromagnet in 158 of 184, missed measured ordered moments by 0.3 μB on average, and gave an order to 10 of 11 that really have none. Its competing phases and elements may have used any of our builds. Put on one zero, their energies agreed within 0.13 meV per atom in nine of ten, but about one magnetic run in fifty ended in another state."}, "notes": ["The moments are spins alone, and a site's is that within a sphere whose radius is about 0.4 of its atom's shortest bond.", "A label such as Ni1 counts that element's sites, in the structure's order.", "In our tests on oxides of divalent Mn or Ni, the gap in r²SCAN with a U was mostly too narrow, by up to 1.8 eV."], "caution": "Some of these results are doubtful; see the notes after them.", "values": {"magnetic_order": "ferrimagnetic", "kind_of_order_is_decided_in_this_method": true, "net_moment_μB_per_formula_unit": 1.33, "magnetisation_T": 0.23, "site_moments_μB": {"Ni1": 1.01, "Ni2": 0.16, "Ni3": 1.0, "Ni4": 1.64, "Ni5": 0.21, "Ni6": -1.67, "Ni7": 0.14, "Ni8": 1.01, "Ni9": 1.64, "Ni10": 1.01, "Ni11": 1.03, "Ni12": 1.04, "O1": 0.11, "O2": 0.09, "O4": -0.07, "O5": -0.12, "O6": -0.12, "O8": -0.05, "O9": 0.03, "O10": 0.1, "O13": -0.06, "O17": 0.08, "O18": 0.09, "O19": -0.17, "O21": -0.06, "O22": -0.05, "O23": -0.1, "O24": -0.07}, "list_of_orders": [{"order": "the ground state's order (spins opposed in none of the Ni8–Ni9 pairs at 2.88 Å, none of the Ni12–Ni9 pairs at 2.88 Å, none of the Ni4–Ni8 pairs at 2.88 Å, none of the Ni11–Ni12 pairs at 2.89 Å, all of the Ni11–Ni6 pairs at 3.36 Å and all of the Ni10–Ni6 pairs at 3.42 Å)", "energy_meV_per_magnetic_atom": -6.8}, {"order": "spins opposed in all of the Ni8–Ni9 pairs at 2.88 Å, none of the Ni12–Ni9 pairs at 2.88 Å, none of the Ni4–Ni8 pairs at 2.88 Å, none of the Ni11–Ni12 pairs at 2.89 Å, all of the Ni11–Ni6 pairs at 3.36 Å and all of the Ni10–Ni6 pairs at 3.42 Å", "energy_meV_per_magnetic_atom": -3.2}, {"order": "spins opposed in none of the Ni8–Ni9 pairs at 2.88 Å, none of the Ni12–Ni9 pairs at 2.88 Å, none of the Ni4–Ni8 pairs at 2.88 Å, none of the Ni11–Ni12 pairs at 2.89 Å, none of the Ni11–Ni6 pairs at 3.36 Å and all of the Ni10–Ni6 pairs at 3.42 Å", "energy_meV_per_magnetic_atom": -2.7}, {"order": "parallel spins", "energy_meV_per_magnetic_atom": 0}]}, "structure": {"cell": {"a": 5.789, "b": 5.794, "c": 14.266, "alpha": 89.31, "beta": 89.94, "gamma": 59.99}, "sites": [["Zn", "1a", 0, 0, 0], ["Zn", "1a", -0.0086, 0.9941, 0.6167], ["Zn", "1a", 0.0009, 0.9852, 0.2354], ["Zn", "1a", 0.327, 0.3345, 0.3326], ["Zn", "1a", 0.6482, 0.6676, 0.6656], ["Zn", "1a", 0.646, 0.6518, 0.9021], ["Ni", "1a", -0.0024, 0.4931, 0.1179], ["Ni", "1a", 0.1485, 0.1601, 0.7858], ["Ni", "1a", 0.1481, 0.6595, 0.7848], ["Ni", "1a", 0.3232, 0.326, 0.9512], ["Ni", "1a", 0.3308, 0.8272, 0.4497], ["Ni", "1a", 0.3348, 0.3206, 0.5706], ["Ni", "1a", 0.4979, 0.4918, 0.1169], ["Ni", "1a", 0.4988, 0.9926, 0.1173], ["Ni", "1a", 0.6614, 0.6599, 0.2831], ["Ni", "1a", 0.6497, 0.1586, 0.7843], ["Ni", "1a", 0.8299, 0.8267, 0.449], ["Ni", "1a", 0.8305, 0.3277, 0.4493], ["O", "1a", -0.0028, 0.0053, 0.8635], ["O", "1a", 0.024, 0.9814, 0.3717], ["O", "1a", 0.0152, 0.4717, 0.8569], ["O", "1a", 0.1804, 0.1795, 0.0485], ["O", "1a", 0.1555, 0.6837, 0.5209], ["O", "1a", 0.1542, 0.1402, 0.5211], ["O", "1a", 0.1833, 0.629, 0.0448], ["O", "1a", 0.2863, 0.8461, 0.7156], ["O", "1a", 0.2972, 0.3114, 0.7054], ["O", "1a", 0.3461, 0.3386, 0.1956], ["O", "1a", 0.3646, 0.8032, 0.1875], ["O", "1a", 0.464, 0.0235, 0.8573], ["O", "1a", 0.4657, 0.4718, 0.8539], ["O", "1a", 0.5086, 0.5171, 0.3785], ["O", "1a", 0.5081, 0.9634, 0.3765], ["O", "1a", 0.6316, 0.1807, 0.0452], ["O", "1a", 0.6354, 0.6733, 0.5286], ["O", "1a", 0.6494, 0.6456, 0.0388], ["O", "1a", 0.6907, 0.1451, 0.5182], ["O", "1a", 0.8112, 0.3557, 0.1898], ["O", "1a", 0.8155, 0.8067, 0.1879], ["O", "1a", 0.8332, 0.2991, 0.7133], ["O", "1a", 0.8319, 0.8453, 0.7139], ["O", "1a", 0.9615, 0.5136, 0.3783]], "relaxed_in": "r²SCAN+U (U = 2.4 eV on Ni)", "starting_structure": "a calculated one from the Materials Project"}, "ground_state": {"method": "r²SCAN+U", "program": "dft", "energy_above_hull_meV_per_atom": 23}, "notes_on_the_results": {"notes": ["By their coarse meshes of k-points, the list's energies can be several meV off.", "The crystal lies 23 meV per atom above another structure of this formula, one from the Materials Project in space group I4_1/a.", "Spins are parallel out to 2.91 Å, and opposed in all of the Ni11–Ni6 pairs at 3.36 Å and in all of the Ni12–Ni6 pairs at 3.37 Å. That leaves out the Ni atoms with smaller moments.", "This is the lowest state found from 59 collinear starts. The list's distances and energies, per magnetic atom, are from rougher runs with fewer k-points, on the structure relaxed from parallel spins. With the two compared states relaxed and with the full k-points, this state lies 7.3 meV per magnetic atom below parallel spins. The list leaves out further states, from −2.0 up. The atoms that count as magnetic here are 3/4 of the Ni.", "The electrons with a U may settle in several states, and this is the lowest that a search found in this cell."]}}